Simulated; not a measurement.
{"formula": "GaAl3P4", "space_group": "P-43m", "property": "point defect", "of": {"defect": "Al on Ga's site"}, "method": {"name": "HSE06 supercell at one k-point, with the atoms relaxed from where r²SCAN left them after a search in PBEsol, and corrected for its size, with r²SCAN's changes of energy in a larger supercell of 96 atoms", "program": "VASP 6.6.1, with our DFT code for the band gap and the permittivities, and pydefect 0.10.1 for the correction", "known_error": "This sort of defect wasn't checked systematically, but donors' levels deeper than 0.1 eV were 0.3 eV from measured ones on average, and anion vacancies' 0.5 eV; those tests had no larger supercell and no relaxation in the hybrid."}, "notes": ["An electron that might trap itself beside it wasn't sought. Only the nearest neighbours are listed, so longer bonds may be left out.", "The remaining notes are on the crystal's structure and ground state.", "The gap in r²SCAN is typically 20 to 30% too narrow, by our tests."], "values": {"host_band_gap_eV": 2.31, "stable_charges": [0], "transition_levels": []}, "structure": {"cell": {"a": 5.474}, "sites": [["Ga", "1a", 0, 0, 0], ["Al", "3c", 0, 0.5, 0.5], ["P", "4e", 0.2502, 0.2502, 0.2502]], "relaxed_in": "r²SCAN", "starting_structure": "an ordered model of a disordered alloy, made by putting other elements into a structure from the Materials Project or the Crystallography Open Database and relaxing it with the learned potential PET-OMat"}, "ground_state": {"method": "r²SCAN", "program": "our DFT code", "energy_above_hull_meV_per_atom": 3, "magnetic_order": "none"}, "notes_on_the_results": {"notes": ["Charges from +2 to −2 were calculated, in a supercell of 48 atoms whose images lie 9.5 Å apart. There, at one mean-value k-point, away from Γ, VASP relaxed 13 defect structures with PBEsol, and then, with r²SCAN, the best at each charge that the defect held. A relaxation stops, often at its first step in the second functional, once it is predicted to gain under 4 meV more in the first or 8 meV in the second, and that gain is counted. One that runs out of steps may have up to 50 meV left. The size correction (after Kumagai and Oba) uses a static permittivity of 10.0.", "VASP then relaxed the perfect cell and two of the defect's structures in HSE06, on the same lattice. The perfect cell's atoms hardly moved. The valence-band top is the perfect cell's highest level, moved by r²SCAN's step from its k-point to the true top, and the gap of 2.3 eV is HSE06's by our DFT code.", "With r²SCAN, VASP also relaxed the states that are stable or nearly so in a larger supercell, of 96 atoms whose images lie 13.4 Å apart, and corrected them likewise. That changed their energies by 0.00 eV at 0. HSE06 wasn't run in that cell, and its energies at those charges are given the same changes.", "The defect is neutral at every Fermi level, with no level found in the gap. No positive state was found to be stable in the gap. No negative state was found to be stable in the gap.", "Counting from the valence-band top, the study from r²SCAN's energies, in the same gap, has no level in the gap.", "At a charge of 0, it has 4 P at 2.37 Å, where Ga had 4 P at 2.37 Å.", "The defect's own relaxation in HSE06 gained 0.01 eV at +2 and 0.00 eV at 0."]}, "run_times": {"this_property": ["Our DFT code, r²SCAN single point (8 atoms, 54 k-points): 3 s on 4 vCPUs (AMD EPYC 9R45).", "Our DFT code, HSE06 single point with band energies (8 atoms, 54 k-points, bands at 1 k-point): 11 s on 16 vCPUs (AMD EPYC).", "Our DFT code, r²SCAN single point with band energies (8 atoms, 108 k-points, bands at 4 k-points): 4 s on 4 vCPUs (AMD EPYC).", "Our DFT code, r²SCAN DFPT Γ-point phonons, permittivity and Born charges with their ground state (8 atoms, 5×5×5 k-mesh, 5×5×5 k-mesh for the density and further k-points of its own for the field's response): 39 s on 4 vCPUs (Intel Xeon 6975P-C).", "pydefect, finite-size charge corrections, 14 runs: 2 s each on 4 vCPUs (AMD EPYC), summing to 28 s.", "Its runs, timed or not, include those on the perfect crystal, and the semilocal search for the defect's structures."]}}